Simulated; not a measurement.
{"formula": "LuSe", "space_group": "Fm-3m", "property": "optical response and colour of a metal", "method": {"name": "r²SCAN", "program": "dft", "known_error": "In our tests on 21 metals, its reflectance near 633 nm missed the measured one by 4 percentage points in the median, but by 19 to 28 in copper, TiN and AuAl₂, and in an earlier test by 38 in VN."}, "notes": ["The spectrum is that of independent particles, without local fields or spin–orbit coupling. The free electrons' damping isn't calculated, but taken as 0.1 eV. The transitions between bands are smeared by 0.1 eV, and their lifetimes, which would smooth peaks and dips, are left out.", "A reflectance is a flat surface's at normal incidence, and the colour is that of its mirror reflection in daylight. They and ε are means over polarisations. The film is free-standing and has that mean ε, and the sunlight is AM1.5G. The sphere is far smaller than the wavelength, and a value for a range is a mean over photon energy.", "The lowest plasmon is taken as the first energy at which ε₁ rises through zero with an ε₂ under 2, or under 5 if that zero is sharp. The strongest peak of energy loss can lie far higher. Over 8 eV ε₁ often grazes zero, so the plasmon can be many eV wide, and another zero could have counted. Its energy hasn't been tested against measurement."], "caution": "The crystal's structure or ground state is in some doubt; see the notes after the results.", "values": {"unscreened_plasma_energy_of_free_electrons_eV": 6.85, "lowest_plasmon_eV": 13.13, "interband_onset_eV": null, "reflectance_percent": {"450 nm": 33, "550 nm": 59, "633 nm": 74, "650 nm": 77}, "permittivity_at_633_nm": {"ε1": -6.3, "ε2": 3.1}, "interband_ε2": {"0.5 eV": 8.4, "0.75 eV": 4.2, "1 eV": 3.4, "1.25 eV": 2.8, "1.5 eV": 2.4, "2 eV": 2.5, "3 eV": 1.8, "5 eV": 4.8}, "plasmonic_quality_−ε1/ε2_at_633_nm": 2.1, "colour_CIELAB": {"L*": 82, "a*": 2, "b*": 29, "C*": 29}, "sunlight_absorbed_by_an_opaque_piece_percent": 28, "daylight_through_a_10_nm_film_percent": 69, "absorption_of_a_small_sphere_in_water_um2_per_um3": {"400 to 700 nm": 56, "700 to 1350 nm": 3.6}, "mean_interband_ε2_from_800_to_2500_nm": 3.7}, "structure": {"cell": {"a": 5.606}, "sites": [["Lu", "4a", 0, 0, 0], ["Se", "4b", 0.5, 0.5, 0.5]], "relaxed_in": "r²SCAN", "starting_structure": "a measured one from the Crystallography Open Database"}, "ground_state": {"method": "r²SCAN", "program": "dft", "energy_above_hull_meV_per_atom": 48, "magnetic_order": "none"}, "notes_on_the_results": {"notes": ["The mean ε₁ first rises through zero at 2.97 eV, but with an ε₂ of 2.0 that is too damped to count as a plasmon. With such a loss a zero counts only if its width is under a fifth of its energy, and this one's width is 0.96 eV. The lowest zero that is sharp, or has little loss, is the plasmon at 13.13 eV.", "Up to 8 eV, the mean ε₂ of the transitions between bands has a local peak of 9.5 at 6.6 eV. It is already over 1 at 0.3 eV, the lowest energy that is looked at, so no onset is given. A clear window, in which it stays under 1 just above the plasmon, is looked for only where the plasmon lies under 5 eV.", "Between 0.5 and 5 eV, a small sphere of it in water absorbs with its most prominent peak at 2.33 eV, where its cross-section for each volume is 83 μm² per μm³ and ε is −3.1 + 2.9i. The sphere's plasmon needs ε₁ near −3.5 and a small ε₂.", "The remaining notes are on the crystal's structure and ground state.", "Learned potentials relaxed some other structures of this formula and put them higher, and DFT didn't calculate them, so one may still be lower."]}, "run_times": {"this_property": ["r²SCAN single point with independent-particle optics (2 atoms, 11×11×11 k-mesh, 19 empty bands): 96 s on 4 vCPUs (AMD EPYC)."]}}